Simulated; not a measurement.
{"formula": "Ti2FePtSb2", "space_group": "I-42d", "property": "point defect", "of": {"defect": "interstitial H"}, "method": {"name": "HSE06 supercell at one k-point, with the atoms held where r²SCAN left them after a search in PBEsol, and corrected for its size", "program": "VASP 6.6.1, with our DFT code for the band gap and the permittivities, and pydefect 0.10.1 for the correction", "known_error": "Hydrogen's levels were 0.09 eV from measured ones on average in eight semiconductors."}, "notes": ["Charges from +1 to −1 were calculated, in a supercell of 60 atoms whose images lie 11.3 Å apart. There, at one mean-value k-point, away from Γ, VASP relaxed 15 defect structures with PBEsol, and then, with r²SCAN, the best at each charge that the defect held. A relaxation stops, often at its first step in the second functional, once it is predicted to gain under 4 meV more in the first or 8 meV in the second, and that gain is counted. One that runs out of steps may have up to 50 meV left. The size correction (after Kumagai and Oba) uses a static permittivity of 32 to 34 by axis.", "Only its likeliest places were calculated, so a lower one may have been missed. Only the nearest neighbours are listed, so longer bonds may be left out.", "HSE06 may make the gap of a non-magnetic compound of Fe far too wide, as it does pyrite's by over 1 eV, so levels may lie nearer one edge or both than is given."], "caution": "Some of these results are doubtful; see the notes after them.", "values": {"host_band_gap_eV": 1.59}, "structure": {"cell": {"a": 6.056, "c": 11.966}, "sites": [["Ti", "8d", 0.2374, 0.25, 0.125], ["Fe", "4a", 0, 0, 0], ["Pt", "4b", 0, 0, 0.5], ["Sb", "8d", 0.769, 0.25, 0.125]], "relaxed_in": "r²SCAN", "starting_structure": "a calculated one from the Open Quantum Materials Database"}, "ground_state": {"method": "r²SCAN", "program": "our DFT code", "energy_above_hull_meV_per_atom": 0, "magnetic_order": "none"}, "notes_on_the_results": {"notes": ["VASP then ran HSE06 on two of the defect's structures and on the perfect cell, with the atoms held. Those are the states that were stable in r²SCAN or might become so, and the hybrid hasn't tested any other charge. The valence-band top is the perfect cell's highest level, moved by r²SCAN's step from its k-point to the true top, and the gap of 1.6 eV is HSE06's by our DFT code. These values leave out spin–orbit coupling, which narrows the ground state's gap by 0.05 eV.", "In a hybrid, at least one of this crystal's defects came out stable throughout the gap with its spin spread over many atoms. So the host's own atoms probably take moments in any cell that has spin, which then lies far too low beside those that were run without it. No charge or level here is settled.", "As the Fermi level rises through the gap, the defect's charge seems to go from +1 to −1. (+1/−1) isn't settled, and came out 1.24 eV above the valence-band top and 0.36 eV below the conduction-band bottom. It takes more than one electron at once (negative U), and there the charge 0 lies 0.35 eV higher by a hydrogen-like estimate.", "Counting from the valence-band top, the study from r²SCAN's energies, in the same gap, has (+1/−1) at 1.22 eV.", "At a charge of +1, it has 1 Fe at 1.54 Å. At a charge of −1, it has 1 Ti at 1.71 Å.", "The remaining notes are on the crystal's structure and ground state.", "Without spin–orbit coupling, a narrow gap in r²SCAN of a compound of Sb, Te, Hg or Tl can be too wide as well as too narrow."]}, "run_times": {"this_property": ["Our DFT code, r²SCAN single point (12 atoms, 75 k-points): 9 s on 4 vCPUs (AMD EPYC).", "Our DFT code, HSE06 single point with band energies (12 atoms, 75 k-points, bands at 4 k-points): 1.8 min on 16 vCPUs (AMD EPYC).", "Our DFT code, r²SCAN single point with band energies (12 atoms, 5×5×5 k-mesh, bands at 4 k-points): 9 s on 4 vCPUs (AMD EPYC).", "Our DFT code, r²SCAN DFPT Γ-point phonons, permittivity and Born charges with their ground state (12 atoms, 5×5×5 k-mesh, further k-points of its own for the field's response): 55 s on 16 vCPUs (AMD EPYC).", "pydefect, finite-size charge corrections, 16 runs: 2 to 3 s each on 4 vCPUs (AMD EPYC), summing to 38 s.", "Its runs, timed or not, include those on the perfect crystal, and the semilocal search for the defect's structures."]}}